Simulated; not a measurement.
{"formula": "Na3Cr3SiS8", "space_group": "R-3m", "property": "band gap", "method": {"name": "HSE06, without phonons or spin–orbit coupling", "program": "dft", "known_error": "In our tests on 44 magnetic insulators of 3d metals, HSE06 missed the measured gap, mostly an edge of absorption, by 0.7 eV on average, and was usually too wide."}, "notes": ["Whether the gap is direct is judged in the zone of the magnetic cell, which is twice as large as the crystal's primitive cell and folds its bands.", "HSE06 can open a false gap in a magnetic chalcogenide, pnictide or intermetallic compound of V, Cr, Fe, Co or Ni that is really a metal, or make a real gap far too wide: in one of our tests three times the measured one.", "The remaining notes are on the crystal's structure and ground state.", "r²SCAN can choose the wrong magnetic order, or give one to a crystal that really has none."], "caution": "The crystal's structure or ground state is in some doubt; see the notes after the results.", "values": {"band_gap_eV": 2.22, "gap_type": "direct", "least_direct_gap_eV": 2.22}, "structure": {"cell": {"a": 6.984, "c": 19.878}, "sites": [["Na", "9d", 0.5, 0, 0.5], ["Cr", "9e", 0.5, 0, 0], ["Si", "3a", 0, 0, 0], ["S", "6c", 0, 0, 0.2666], ["S", "18h", 0.1609, 0.8391, 0.0646]], "relaxed_in": "r²SCAN", "starting_structure": "a calculated one from the Alexandria database"}, "ground_state": {"method": "r²SCAN", "program": "dft", "energy_above_hull_meV_per_atom": 13, "band_gap_eV": 1.66, "magnetic_order": "antiferromagnetic"}, "notes_on_the_results": {"notes": ["The remaining notes are on the crystal's structure and ground state.", "In its magnetic order, a distortion strains the crystal by up to 0.3% and shifts atoms by up to 0.03 Å, which is averaged out in the structure that is given."]}, "run_times": {"this_property": ["HSE06 single point with band energies (30 atoms, 18 k-points, bands at 6 k-points, spin-polarised): 2.0 min on 32 vCPUs (Intel Xeon)."]}}